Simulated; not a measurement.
{"formula": "Y6BiAs2P3", "space_group": "C2/m", "property": "electric field gradients and quadrupole couplings", "method": {"name": "r²SCAN", "program": "dft", "known_error": "In our tests on 74 crystals, 83 quadrupole couplings of various elements lay typically 10% from the measured ones, and within 25% four times in five, though small ones can be far off."}, "notes": ["The gradients are for atoms at rest. Vzz is the tensor's principal value of largest size. A coupling is the size of eQVzz/h, for the isotope's tabulated quadrupole moment Q (Stone, IAEA, INDC(NDS)-0833, 2021, and for Bi arXiv:2503.19488). A site's number counts its element's sites in the structure's order. The gradients are calculated with harder PAW data than usual, which can change the gradients at elements other than Bi by about a tenth.", "Spin–orbit coupling is left out, which can move the gradients at and beside Bi. In our tests it moved some heavy elements' by next to nothing, and Bi's in Bi₂Se₃ by over half."], "caution": "Some of these results are doubtful; see the notes after them.", "values": {"sites": {"Y1": {"Vzz_1e21_V_per_m2": 0.28, "asymmetry": 0.14}, "Y2": {"Vzz_1e21_V_per_m2": -1.48, "asymmetry": 0.11}, "Y3": {"Vzz_1e21_V_per_m2": 1.31, "asymmetry": 0.06}, "Bi": {"Vzz_1e21_V_per_m2": 8.63, "asymmetry": 0.32, "Vzz_axis": "along b", "isotope": "209Bi", "quadrupole_coupling_size_MHz": 88.1, "highest_NQR_line_MHz": 14.6}, "As": {"Vzz_1e21_V_per_m2": 0.72, "asymmetry": 0.09, "isotope": "75As", "quadrupole_coupling_size_MHz": 5.41, "highest_NQR_line_MHz": 2.71}, "P1": {"Vzz_1e21_V_per_m2": 1.18, "asymmetry": 0.82}, "P2": {"Vzz_1e21_V_per_m2": -0.7, "asymmetry": 0.02}}}, "structure": {"cell": {"a": 18.01, "b": 4.105, "c": 8.292, "beta": 103.45}, "sites": [["Y", "4i", 0.167, 0, 0.5864], ["Y", "4i", 0.1744, 0, 0.0846], ["Y", "4i", 0.4989, 0, 0.2699], ["Bi", "2a", 0, 0, 0], ["As", "4i", 0.3329, 0, 0.6653], ["P", "2c", 0, 0, 0.5], ["P", "4i", 0.334, 0, 0.1684]], "relaxed_in": "r²SCAN", "starting_structure": "a calculated one from the Alexandria database"}, "ground_state": {"method": "r²SCAN", "program": "dft", "energy_above_hull_meV_per_atom": 39, "magnetic_order": "none"}, "notes_on_the_results": {"notes": ["By Löwdin's projections, Bi's p orbital along the axis of Vzz holds 1.27 electrons, and the two across it 1.31 each on average. These counts move charge from anions to cations, so they compare only between sites with like neighbours, and to about 0.03 electron. In our tests an imbalance of under 0.2 electron followed the gradient poorly.", "At Y1, Y2, Y3, As, P1 and P2, a coarser mesh of k-points may change the gradient by up to a quarter, or by 0.04 × 10²¹ V/m² where it is small.", "Where the asymmetry is near 1, Vzz's sign and axis say little."]}, "run_times": {"this_property": ["r²SCAN single point with electric field gradients, 2 runs (12 atoms, 800 eV cutoff): 24 s (288 k-points) and 57 s (756 k-points) on 16 vCPUs (AMD EPYC).", "r²SCAN single point (12 atoms, 288 k-points): 19 s on 16 vCPUs (AMD EPYC).", "Together these used 27 vCPU-minutes."]}}